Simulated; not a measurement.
{"material": "Rh(001) on Al₂O₃(01−12) (corundum structure)", "family": "metal films on oxides and halides", "design": {"metal": "Rh(001)", "substrate": "Al2O3(01-12)"}, "interface": "Rh(001) on Al₂O₃(01−12) (corundum structure)", "metal_structure": "fcc", "model": "A clean film on a clean face, at 0 K. It is strained to a common cell with at least six of its atoms to a layer, and never to a smaller one or a multiple of that, even where the two lattices match, so it usually meets the face at many different sites. The work of adhesion is the work to part them, or twice the metal's surface energy if that is less. The contact angle follows from it by the Young–Dupré equation.", "method": "r²SCAN+rVV10 with PAW at 450 eV, in the DFT code. The learned potential PET-MAD searched for the face's reconstruction and the film's placing, and DFT relaxed the lowest that it found, with the ceramic's lower half held and the film's outer layers rigid. There is no dipole correction. Each material's crystal and surface energy, and an insulator's band edges, were calculated once beforehand, and aren't among this design's timed runs.", "check_against_measurements": {"summary": "The work of adhesion was compared with published wetting, mostly read at second hand (Harding 1970, Ogino 1973, Li 1992, Gladkikh 2015, and others). Nearly all is of liquid drops, whose works were divided by 0.78, the median ratio of the liquids' measured tensions to the calculated surface energies. On 46 pairs, changes were 0.73 J/m² off, against 0.84 for predicting none, but changes of substrate alone were no better than predicting none, and Fe, Co and Ni on silica came out about 1 J/m² too low. So the least change is supported only for a change of metal. A single contact angle, fitted to all pairs, does better, at 0.60. Pairs that reacted in the laboratory were left out, though some are allowed here, such as Ti on MgO. The angle was not scored, and the height and the barrier are unchecked. Three pairs that were found later, on Y₂O₃ and BaTiO₃, were missed by 0.4 to 0.6 J/m², and leave those figures nearly as they are. Only 16 of the listed crystals were compared, so the rest are unchecked, as are films of Sb, Bi and compounds.", "properties": {"work of adhesion": {"bar": "missed, with an error in a change of 0.73 J/m² where at most 0.45 was allowed, and 73% of signs right where 80% were needed", "least_change_taken_as_resolved": "0.8 J/m²"}}, "failed": {"a work of adhesion's change between two substrates": "an error in a change of 0.68 J/m², against a bar of 0.45 and 0.60 for predicting no change"}}, "work_of_adhesion_J_per_m2": 1.81, "work_to_part_J_per_m2": 1.81, "work_to_part_before_sides_relax_J_per_m2": 2.23, "work_to_part_by_PET_MAD_J_per_m2": 1.21, "given_back_as_sides_relax_J_per_m2": {"film": 0.06, "ceramic": 0.36}, "contact_angle_degrees": 114, "metal_surface_energy_J_per_m2": 3.08, "ceramic_surface_energy_mean_of_both_faces_J_per_m2": 2.17, "first_layer_above_highest_ceramic_atom_angstrom": 1.99, "first_layer_to_nearest_ceramic_atom": {"Rh–O": {"least_angstrom": 2.08, "mean_angstrom": 2.46, "film_atoms": 10, "film_atoms_near_the_least": 6, "near_means_within_angstrom": 0.35}, "Rh–Al": {"least_angstrom": 2.55, "mean_angstrom": 2.76, "film_atoms": 10, "film_atoms_near_the_least": 7, "near_means_within_angstrom": 0.35}}, "in_the_top_angstrom_of_a_cell_of_the_bare_face": "4 O and 2 Al", "area_angstrom2": 73.0, "film_principal_strains": [0.0644, -0.0442], "angle_as_laid_between_film_shortest_in_plane_bond_and_face_shortest_repeat_degrees": 0.0, "k_mesh": [5, 2, 1], "electron_barrier_with_HSE06_edges_eV": 4.47, "ceramic_HSE06_gap_on_its_mesh_eV": 8.16, "barrier_range_over_the_middle_atoms_eV": 0.22, "barrier_definition": "The bulk's HSE06 conduction edge, lined up on the electrostatic potential at the slab's middle atoms, less the slab's r²SCAN+rVV10 Fermi level. The range is the span of those atoms' line-ups. That span is between single sites of a thin, relaxed slab, and isn't the mean's error. In 173 test designs the innermost atoms alone moved the mean by at most about 0.25 eV.", "bulk_HSE06_and_r2SCAN_edges_seconds_on_16_CPUs": 27, "structure_relaxed_by_PET_MAD": {"cell_angstrom": [[0.0, 5.12, 0.0], [-14.256, 0.0, 0.0], [0.0, 0.0, 27.698]], "elements": ["O", "O", "O", "O", "O", "O", "Al", "Al", "Al", "Al", "Al", "Al", "O", "O", "O", "O", "O", "O", "Al", "Al", "Al", "Al", "Al", "Al", "O", "O", "O", "O", "O", "O", "O", "O", "O", "O", "O", "O", "Al", "Al", "Al", "Al", "Al", "Al", "O", "O", "O", "O", "O", "O", "Al", "Al", "Al", "Al", "Al", "Al", "O", "O", "O", "O", "O", "O", "O", "O", "O", "O", "O", "O", "Al", "Al", "Al", "Al", "Al", "Al", "O", "O", "O", "O", "O", "O", "Al", "Al", "Al", "Al", "Al", "Al", "O", "O", "O", "O", "O", "O", "Rh", "Rh", "Rh", "Rh", "Rh", "Rh", "Rh", "Rh", "Rh", "Rh", "Rh", "Rh", "Rh", "Rh", "Rh", "Rh", "Rh", "Rh", "Rh", "Rh", "Rh", "Rh", "Rh", "Rh", "Rh", "Rh", "Rh", "Rh", "Rh", "Rh", "Rh", "Rh", "Rh", "Rh", "Rh", "Rh", "Rh", "Rh", "Rh", "Rh"], "positions_angstrom": [[-7.894, 4.013, 5.5], [-3.142, 4.013, 5.5], [-12.646, 4.013, 5.5], [-8.739, 1.453, 5.5], [-3.987, 1.453, 5.5], [-13.491, 1.453, 5.5], [-7.263, 0.559, 5.905], [-2.511, 0.559, 5.905], [-12.015, 0.559, 5.905], [-9.37, 3.12, 5.905], [-4.618, 3.12, 5.905], [-14.122, 3.12, 5.905], [-5.682, 4.595, 6.42], [-0.93, 4.595, 6.42], [-10.434, 4.595, 6.42], [-6.199, 2.035, 6.42], [-1.447, 2.035, 6.42], [-10.951, 2.035, 6.42], [-7.113, 3.477, 7.186], [-2.361, 3.477, 7.186], [-11.865, 3.477, 7.186], [-9.52, 0.916, 7.186], [-4.768, 0.916, 7.186], [-0.016, 0.916, 7.186], [-7.862, 0.176, 7.635], [-3.11, 0.176, 7.635], [-12.614, 0.176, 7.635], [-8.772, 2.736, 7.635], [-4.019, 2.736, 7.635], [-13.524, 2.736, 7.635], [-5.49, 1.002, 8.912], [-0.738, 1.002, 8.912], [-10.242, 1.002, 8.912], [-6.391, 3.562, 8.912], [-1.639, 3.562, 8.912], [-11.143, 3.562, 8.912], [-9.502, 2.791, 9.304], [-4.75, 2.791, 9.304], [-14.254, 2.791, 9.304], [-7.13, 0.23, 9.304], [-2.378, 0.23, 9.304], [-11.882, 0.23, 9.304], [-8.048, 1.672, 9.998], [-3.296, 1.672, 9.998], [-12.8, 1.672, 9.998], [-8.584, 4.233, 9.998], [-3.832, 4.233, 9.998], [-13.336, 4.233, 9.998], [-9.504, 0.557, 10.705], [-4.75, 0.555, 10.699], [-14.255, 0.555, 10.696], [-7.132, 3.116, 10.697], [-2.378, 3.116, 10.7], [-11.88, 3.116, 10.7], [-5.485, 2.347, 11.074], [-0.732, 2.349, 11.069], [-10.234, 2.35, 11.077], [-6.396, 4.906, 11.075], [-1.647, 4.908, 11.07], [-11.149, 4.91, 11.075], [-7.85, 3.192, 12.4], [-3.103, 3.189, 12.402], [-12.593, 3.195, 12.397], [-8.786, 0.636, 12.404], [-4.03, 0.625, 12.404], [-13.541, 0.636, 12.392], [-7.143, 5.004, 12.777], [-2.382, 4.984, 12.778], [-11.897, 4.992, 12.78], [-9.5, 2.425, 12.792], [-4.747, 2.431, 12.78], [0.017, 2.438, 12.768], [-5.679, 3.86, 13.54], [-0.929, 3.859, 13.508], [-10.438, 3.866, 13.545], [-6.197, 1.299, 13.527], [-1.452, 1.306, 13.524], [-10.953, 1.302, 13.538], [-7.146, 2.781, 14.17], [-2.398, 2.789, 14.22], [-11.88, 2.787, 14.238], [-9.497, 0.232, 14.261], [-4.709, 0.218, 14.196], [-14.279, 0.225, 14.199], [-7.897, 4.487, 14.49], [-3.093, 4.509, 14.532], [-12.697, 4.47, 14.49], [-8.73, 1.921, 14.54], [-4.008, 1.946, 14.507], [-13.474, 1.913, 14.475], [-10.375, 4.626, 16.653], [-7.596, 4.589, 16.559], [-4.784, 4.592, 16.673], [-1.715, 4.624, 16.456], [-13.123, 4.586, 16.55], [-10.632, 7.188, 16.563], [-7.561, 7.139, 16.591], [-4.78, 7.161, 16.513], [-1.945, 7.178, 16.677], [-13.454, 7.15, 16.552], [-11.882, 5.868, 18.451], [-9.035, 5.854, 18.468], [-6.185, 5.856, 18.413], [-3.336, 5.85, 18.437], [-0.45, 5.842, 18.428], [-11.914, 3.285, 18.475], [-9.037, 3.287, 18.432], [-6.218, 3.28, 18.412], [-3.322, 3.299, 18.46], [-0.492, 3.313, 18.414], [-10.464, 4.578, 20.304], [-7.612, 4.578, 20.304], [-4.761, 4.578, 20.304], [-1.91, 4.578, 20.304], [-13.315, 4.578, 20.304], [-10.464, 7.138, 20.304], [-7.612, 7.138, 20.304], [-4.761, 7.138, 20.304], [-1.91, 7.138, 20.304], [-13.315, 7.138, 20.304], [-11.889, 5.858, 22.198], [-9.038, 5.858, 22.198], [-6.187, 5.858, 22.198], [-3.335, 5.858, 22.198], [-0.484, 5.858, 22.198], [-11.889, 3.298, 22.198], [-9.038, 3.298, 22.198], [-6.187, 3.298, 22.198], [-3.335, 3.298, 22.198], [-0.484, 3.298, 22.198]]}, "structure_relaxed_by_DFT": {"cell_angstrom": [[0.0, 5.12, 0.0], [-14.256, 0.0, 0.0], [0.0, 0.0, 27.698]], "elements": ["O", "O", "O", "O", "O", "O", "Al", "Al", "Al", "Al", "Al", "Al", "O", "O", "O", "O", "O", "O", "Al", "Al", "Al", "Al", "Al", "Al", "O", "O", "O", "O", "O", "O", "O", "O", "O", "O", "O", "O", "Al", "Al", "Al", "Al", "Al", "Al", "O", "O", "O", "O", "O", "O", "Al", "Al", "Al", "Al", "Al", "Al", "O", "O", "O", "O", "O", "O", "O", "O", "O", "O", "O", "O", "Al", "Al", "Al", "Al", "Al", "Al", "O", "O", "O", "O", "O", "O", "Al", "Al", "Al", "Al", "Al", "Al", "O", "O", "O", "O", "O", "O", "Rh", "Rh", "Rh", "Rh", "Rh", "Rh", "Rh", "Rh", "Rh", "Rh", "Rh", "Rh", "Rh", "Rh", "Rh", "Rh", "Rh", "Rh", "Rh", "Rh", "Rh", "Rh", "Rh", "Rh", "Rh", "Rh", "Rh", "Rh", "Rh", "Rh", "Rh", "Rh", "Rh", "Rh", "Rh", "Rh", "Rh", "Rh", "Rh", "Rh"], "positions_angstrom": [[-7.894, 4.013, 5.5], [-3.142, 4.013, 5.5], [-12.646, 4.013, 5.5], [-8.739, 1.453, 5.5], [-3.987, 1.453, 5.5], [-13.491, 1.453, 5.5], [-7.263, 0.559, 5.905], [-2.511, 0.559, 5.905], [-12.015, 0.559, 5.905], [-9.37, 3.12, 5.905], [-4.618, 3.12, 5.905], [-14.122, 3.12, 5.905], [-5.682, 4.595, 6.42], [-0.93, 4.595, 6.42], [-10.434, 4.595, 6.42], [-6.199, 2.035, 6.42], [-1.447, 2.035, 6.42], [-10.951, 2.035, 6.42], [-7.113, 3.477, 7.186], [-2.361, 3.477, 7.186], [-11.865, 3.477, 7.186], [-9.52, 0.916, 7.186], [-4.768, 0.916, 7.186], [-0.016, 0.916, 7.186], [-7.862, 0.176, 7.635], [-3.11, 0.176, 7.635], [-12.614, 0.176, 7.635], [-8.772, 2.736, 7.635], [-4.019, 2.736, 7.635], [-13.524, 2.736, 7.635], [-5.49, 1.002, 8.912], [-0.738, 1.002, 8.912], [-10.242, 1.002, 8.912], [-6.391, 3.562, 8.912], [-1.639, 3.562, 8.912], [-11.143, 3.562, 8.912], [-9.502, 2.791, 9.304], [-4.75, 2.791, 9.304], [-14.254, 2.791, 9.304], [-7.13, 0.23, 9.304], [-2.378, 0.23, 9.304], [-11.882, 0.23, 9.304], [-8.048, 1.672, 9.998], [-3.296, 1.672, 9.998], [-12.8, 1.672, 9.998], [-8.584, 4.233, 9.998], [-3.832, 4.233, 9.998], [-13.336, 4.233, 9.998], [-9.502, 0.556, 10.701], [-4.749, 0.554, 10.696], [-14.254, 0.554, 10.691], [-7.131, 3.114, 10.692], [-2.377, 3.114, 10.698], [-11.879, 3.114, 10.696], [-5.484, 2.345, 11.067], [-0.732, 2.346, 11.066], [-10.236, 2.346, 11.07], [-6.395, 4.905, 11.066], [-1.643, 4.906, 11.066], [-11.144, 4.906, 11.069], [-7.855, 3.187, 12.388], [-3.099, 3.191, 12.397], [-12.593, 3.194, 12.39], [-8.782, 0.64, 12.398], [-4.022, 0.626, 12.394], [-13.529, 0.63, 12.382], [-7.136, 5.006, 12.765], [-2.376, 4.984, 12.773], [-11.881, 4.986, 12.774], [-9.501, 2.42, 12.78], [-4.744, 2.433, 12.768], [0.016, 2.44, 12.762], [-5.675, 3.866, 13.51], [-0.924, 3.862, 13.497], [-10.43, 3.863, 13.525], [-6.198, 1.305, 13.501], [-1.444, 1.304, 13.513], [-10.944, 1.302, 13.518], [-7.15, 2.783, 14.134], [-2.4, 2.785, 14.205], [-11.88, 2.781, 14.212], [-9.489, 0.225, 14.239], [-4.709, 0.222, 14.175], [-14.246, 0.218, 14.147], [-7.889, 4.491, 14.464], [-3.097, 4.51, 14.53], [-12.672, 4.47, 14.501], [-8.731, 1.923, 14.56], [-4.009, 1.95, 14.49], [-13.471, 1.914, 14.465], [-10.431, 4.617, 16.608], [-7.644, 4.59, 16.53], [-4.85, 4.587, 16.635], [-1.859, 4.605, 16.463], [-13.353, 4.604, 16.54], [-10.596, 7.181, 16.531], [-7.536, 7.143, 16.539], [-4.784, 7.152, 16.491], [-1.906, 7.159, 16.642], [-13.35, 7.166, 16.538], [-11.91, 5.872, 18.39], [-9.054, 5.856, 18.409], [-6.213, 5.859, 18.384], [-3.364, 5.86, 18.386], [-0.465, 5.85, 18.388], [-11.926, 3.293, 18.413], [-9.046, 3.299, 18.382], [-6.244, 3.288, 18.391], [-3.332, 3.301, 18.396], [-0.5, 3.312, 18.375], [-10.48, 4.579, 20.266], [-7.629, 4.579, 20.266], [-4.778, 4.579, 20.266], [-1.927, 4.579, 20.266], [-13.332, 4.579, 20.266], [-10.48, 7.139, 20.266], [-7.629, 7.139, 20.266], [-4.778, 7.139, 20.266], [-1.927, 7.139, 20.266], [-13.332, 7.139, 20.266], [-11.906, 5.859, 22.16], [-9.055, 5.859, 22.16], [-6.204, 5.859, 22.16], [-3.352, 5.859, 22.16], [-0.501, 5.859, 22.16], [-11.906, 3.299, 22.16], [-9.055, 3.299, 22.16], [-6.204, 3.299, 22.16], [-3.352, 3.299, 22.16], [-0.501, 3.299, 22.16]]}, "run_times": ["search of a film's placings with PET-MAD (130 atoms): 69 s on 16 vCPUs (AMD EPYC).", "r²SCAN+rVV10 relaxation of a slab, 5 runs (40 to 130 atoms): 54 to 662 s each on 16 vCPUs (AMD EPYC, Intel Xeon).", "r²SCAN+rVV10 levels of a slab (130 atoms): 113 s on 16 vCPUs (AMD EPYC)."]}